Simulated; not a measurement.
{"property": "adsorption energy", "adsorbate": "ClF3", "adsorbate_name": "chlorine trifluoride", "adsorbate_formula": "ClF3", "surface": "bare W(110)", "series": ["Adsorption of fluorinating gases on bare W(110), changing the gas", "Adsorption of the compounds MF3 on bare W(110), changing the central atom M", "Adsorption of ClF3 on the close-packed faces of bare metals, changing the metal", "Adsorption of ClF3 on the metals, nitrides and oxides that meet in selective deposition, changing the surface"], "definition": "The energy of the slab with one adsorbate, less those of the relaxed clean slab and the free adsorbate, so that a negative one means binding. It has no zero-point, thermal or spin–orbit term.", "method": "Plane-wave PAW DFT, with a dipole correction and Gaussian smearing of 0.2 eV, extrapolated to none. r²SCAN+rVV10 relaxed the slabs at a cutoff of 570 eV with a Γ-centred 3×3 mesh. rev-vdW-DF2 and vdW-DF2 each relaxed the lowest structure and its references again, with no search of its own (so a looser form may be lower in it) and with the slab scaled to its own lattice, at 510 eV (570 for vdW-DF2). The free adsorbate is in a box, at Γ with 0.01 eV of smearing. The DFT code's cutoffs are the middle of a smooth edge, and its single points have its search for lower electronic states. The slab's runs have no spin.", "slab": "The slab was cut from the bulk crystal, with 4 atomic layers. The lowest 2 are held at the bulk's places. Its cell has 64 W, and one adsorbate on one side, which is 0.88 per nm².", "search": "The learned potential PET-MAD with D3 and another learned potential proposed poses from 208 starts and 48 further moves. DFT took a few steps in 7 trials, and went on to relax 4. The search was for the whole molecule, and didn't look for its reactions, whose products may lie much lower. Starts were put in contact, so a barrier may lie between the gas and a structure here.", "known_errors": "Against 21 measured energies of atoms, CH₃, CO and NO on late transition metals, most at a higher coverage than ours, r²SCAN+rVV10 failed our check. It missed them by 0.55 eV on average (23% of their mean), always binding too strongly, and changes between like cases by 0.14 eV (38%). The other methods' errors in the energies were 20% in rev-vdW-DF2, 8% in vdW-DF2 and 8% in RPBE. For CO and NO alone r²SCAN+rVV10's error was 51%, and it put CO on another site on 4 of 5 metals where it is measured on top. None of those adsorbates had Cl or F. Against the RPA on its own structures, on Cu, Ru, Mo and TiN, r²SCAN+rVV10 bound molecules more strongly by 0.42 eV on average (44%, in 38 cases), and atoms and radicals by 0.45 eV (12%, in 17). rev-vdW-DF2 did so by 21% and 13%. In 70 random cases, two searches that were at least as thorough as this one differed by over 0.05 eV in five (by up to 1.2 eV, or about 50%), and in a sixth only one of them found a minimum with the molecule whole. So a lower structure is missed in a few per cent or more. In 25 cases, 1.3 to 2 times the area moved the energy by 0.02 eV on average (1%), and 0.19 at most. On ten metallic faces two more held layers moved CO's and O's energies by 0.06 eV on average (2%), and by 0.13 at most.", "outcome": "No start stayed whole when DFT relaxed it, even one that began with no bond to the surface, so there is no value for the whole adsorbate. The rest is for the lowest product of those starts or of the same at other sites, which needn't be the lowest that there is.", "energy_of_that_product_eV": {"r²SCAN+rVV10": -13.32, "rev-vdW-DF2": -12.27, "vdW-DF2": -12.39}, "in_r²SCAN+rVV10": {"geometry": {"about": "A bond here is a distance within 0.4 Å of the sum of two covalent radii, or 0.3 Å with H.", "binding": "It is split into Cl (bonded to the surface's W) and 3 × F (bonded to the surface's W). Within the adsorbate 3 Cl–F bonds opened.", "bonds_to_the_surface": {"adsorbate Cl (which had bonds to 3 F) to surface W": {"ang": [2.48, 2.58, 2.59], "bond_index_ICOBI": [0.36, 0.28, 0.28]}, "adsorbate F (which had bonds to 1 Cl) to surface W": {"ang": [2.1, 2.11, 2.11, 2.12, 2.19, 2.3, 2.35, 2.56], "bond_index_ICOBI": [0.3, 0.29, 0.31, 0.3, 0.25, 0.18, 0.16, 0.08]}}, "height_of_its_lowest_F_over_the_outermost_W_ang": 1.46, "largest_move_in_the_slab_but_for_H_ang": {"W": 0.13}}, "rVV10's_term_within_the_whole_eV": -0.41, "bader_charges_e": {"net_on_the_adsorbate's_atoms": -2.84, "at_its_closest_bonds_before_and_after": {"adsorbate Cl (which had bonds to 3 F)": [1.31, -0.62], "adsorbate F (which had bonds to 1 Cl)": [-0.37, -0.74], "surface W": [-0.06, 0.14]}}, "dipole_of_the_free_adsorbate_debye": 0.57, "work_function_clean_and_covered_eV": [4.99, 4.85], "d_band_centre_of_the_clean_site_from_the_fermi_level_eV": {"W": 0.0}, "other_relaxed_structures": [{"binding": "It is split into Cl (bonded to the surface's W) and 3 × F (bonded to the surface's W). Within the adsorbate 3 Cl–F bonds opened.", "energy_from_the_same_zero_eV": -13.24}], "structure": {"about": "In Å, from the slab's nearest atom, with z along the outward normal.", "cell_ang": [[10.951, 0.0, 0.0], [-3.65, 10.325, 0.0], [0.0, 0.0, 28.0]], "adsorbate": ["Cl -5.20 1.82 1.93", "F -7.12 -0.74 1.48", "F -1.29 0.68 1.51", "F 0.42 2.82 1.65"], "nearest_atoms_of_the_slab": ["W 0.00 0.00 0.00", "W -8.36 0.13 0.01", "W -0.99 2.78 0.09", "W 1.82 2.63 0.07", "W -2.79 0.05 0.05", "W -7.34 -2.50 0.02", "W -5.43 0.05 0.06", "W -6.52 2.73 0.04", "W -3.68 2.72 0.04", "W 0.87 5.35 -0.02", "W -4.56 -2.50 0.01", "W -1.89 -2.52 -0.01", "W -6.44 -1.20 -2.14", "W -1.88 5.26 -0.01", "W -1.89 1.39 -2.12", "W -10.11 -2.50 -0.02"]}}, "as_the_other_functionals_relaxed_it": {"rev-vdW-DF2": {"lattice_longer_by_percent": 0.3, "bond_from_its_Cl_to_W_ang": 2.48}, "vdW-DF2": {"lattice_longer_by_percent": 2.7, "bond_from_its_Cl_to_W_ang": 2.56}}, "orbital_levels_from_the_vacuum_eV": {"about": "An empty level within 1.2 eV of the vacuum is left out.", "r²SCAN+rVV10": {"free_adsorbate": {"highest_filled": -8.42, "lowest_empty": -4.98}}}, "runs_below": "They are those on the slab with its adsorbate, and any that ran out of memory. The references' had like inputs, and are left out with their warnings. The first steps were stopped after six on purpose, which the DFT code can call a failure.", "run_times": ["relaxations with a learned potential, and not DFT (68 atoms): 34 s on one shared H100.", "search for poses with the learned potential PET-MAD-S 1.6.0 and D3 (68 atoms): 575 s on 16 vCPUs (AMD EPYC).", "r²SCAN+rVV10 first steps from several poses in the DFT code, 2 runs (68 atoms): 1,187 to 1,604 s each on 8 vCPUs (AMD EPYC).", "r²SCAN+rVV10 relaxation, 3 runs (68 atoms): 623 to 1,774 s each on 8 vCPUs (AMD EPYC).", "run in the DFT code that needed more memory, 2 runs: 329 to 555 s each on 8 vCPUs (AMD EPYC).", "r²SCAN+rVV10 single point (68 atoms): 445 s on 16 vCPUs (AMD EPYC).", "r²SCAN+rVV10 single point (68 atoms): 473 s on 8 vCPUs (AMD EPYC).", "rev-vdW-DF2 relaxation (68 atoms): 717 s on 8 vCPUs (Intel Xeon).", "rev-vdW-DF2 single point (68 atoms): 149 s on 8 vCPUs (AMD EPYC).", "vdW-DF2 relaxation (68 atoms): 684 s on 8 vCPUs (Intel Xeon).", "vdW-DF2 single point (68 atoms): 80 s on 16 vCPUs (AMD EPYC)."]}